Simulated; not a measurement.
{"formula": "Si2(CN2)N2", "space_group": "Aea2", "property": "point defect", "of": {"defect": "Fe on C's site"}, "method": {"name": "HSE06 supercell at one k-point, with the atoms relaxed from where r²SCAN left them after a search in PBEsol, and corrected for its size", "program": "VASP 6.6.1, with our DFT code for the band gap and the permittivities, and pydefect 0.10.1 for the correction", "known_error": "Twelve levels of V to Ni in five semiconductors, none an oxide or halide, lay 0.2 eV too near the valence band on average and up to 0.75; those tests had no relaxation in the hybrid. This method failed a later check on 3d metals on a host atom's site, though it would have passed without the cases in Ge. It missed 10 of 29 measured levels, and we allowed at most a fifth. With each missed one put at a band edge, it was off by 22% of the gap on average, and a guess of mid-gap by 22%. That leaves out 16 more, which it hadn't settled or hadn't been run for. Of the 14 in hosts other than Ge it missed 1, and was off by 9%, against that guess's 22%."}, "notes": ["Charges from +2 to −4 were calculated, in a supercell of 84 atoms whose images lie 10.9 Å apart. There, at one mean-value k-point, away from Γ, VASP relaxed 47 defect structures with PBEsol, and then, with r²SCAN, the best at each charge that the defect held. A relaxation stops, often at its first step in the second functional, once it is predicted to gain under 4 meV more in the first or 8 meV in the second, and that gain is counted. One that runs out of steps may have up to 50 meV left. The size correction (after Kumagai and Oba) uses a static permittivity of 4.9 to 8.8 by axis.", "Only the nearest neighbours are listed, so longer bonds may be left out.", "The remaining notes are on the crystal's structure and ground state.", "The gap in r²SCAN is typically 20 to 30% too narrow, by our tests."], "caution": "Some of these results are doubtful; see the notes after them.", "structure": {"cell": {"a": 5.469, "b": 13.925, "c": 4.85}, "sites": [["Si", "8b", 0.0971, 0.2023, 0], ["C", "4a", 0, 0, 0.0489], ["N", "8b", 0.0286, 0.0856, 0.0551], ["N", "8b", 0.1257, 0.2281, 0.6543]], "relaxed_in": "r²SCAN", "starting_structure": "a calculated one from the Materials Project"}, "values": {"stable_charges": null, "transition_levels": null}, "ground_state": {"method": "r²SCAN", "program": "our DFT code", "energy_above_hull_meV_per_atom": 85, "magnetic_order": "none"}, "notes_on_the_results": {"notes": ["The defect's levels aren't settled, since at a charge of +2 a run didn't finish or didn't settle. The study goes on without counting those runs of the defect, so none of the numbers below is settled.", "VASP then relaxed the perfect cell and seven of the defect's structures in HSE06, on the same lattice. The perfect cell's atoms moved by up to 0.02 Å, which gained 0.03 eV, and the defect's structures were given the same moves beforehand. The valence-band top is the perfect cell's highest level, moved by r²SCAN's step from its k-point to the true top. The gap of 5.79 eV is HSE06's by our DFT code on r²SCAN's structure, plus the 0.02 eV by which relaxing widened it at the cell's k-point.", "As the Fermi level rises through the gap, the defect's charge goes from +1 to 0, then −1, then −2, then −3. (+1/0) lies 1.12 eV above the valence-band top and 4.67 eV below the conduction-band bottom. (0/−1) lies 2.93 eV above the valence-band top and 2.86 eV below the conduction-band bottom. (−1/−2) lies 4.75 eV above the valence-band top and 1.04 eV below the conduction-band bottom. (−2/−3) lies 4.97 eV above the valence-band top and 0.82 eV below the conduction-band bottom.", "Counting from the valence-band top, the study from r²SCAN's energies, in HSE06's gap of 5.77 eV on r²SCAN's structure, has (+1/0) at 1.30 eV; (0/−1) at 3.27 eV; (−1/−2) at 4.13 eV; (−2/−3) at 5.30 eV.", "At a charge of −2, with two unpaired electrons and 83% of the atoms' spin on one Fe, it has 2 N at 1.69 to 1.74 Å and 1 C at 2.05 Å, where C had 2 N at 1.20 Å, and lies 1.2 Å off the site. At a charge of −3, with three unpaired electrons and 92% of the atoms' spin on one Fe, it has 2 N at 1.77 Å and 1 C at 2.03 Å, where C had 2 N at 1.20 Å, and lies 1.2 Å off the site, and 2 N atoms have moved 0.6 to 0.8 Å off their sites. At a charge of −1, with five unpaired electrons and 86% of the atoms' spin on one Fe, it has 2 N at 1.74 Å, where C had 2 N at 1.20 Å, and lies 1.0 Å off the site. At a charge of 0, with four unpaired electrons and 81% of the atoms' spin on one Fe, it has 2 N at 1.71 Å, where C had 2 N at 1.20 Å, and lies 1.1 Å off the site. At a charge of +1, with three unpaired electrons and 81% of the atoms' spin on one Fe, it has 2 N at 1.71 to 1.75 Å, where C had 2 N at 1.20 Å, and lies 1.1 Å off the site.", "The defect's own relaxation in HSE06 gained 0.31 eV at +2, 0.08 eV at +1, 0.04 eV at 0, 0.06 eV at −1, 0.05 eV at −2, 0.06 eV at −3 and 0.07 eV at −4.", "At a charge of −1 the defect can capture a hole from the valence-band top, which frees 2.93 eV. Its luminescence isn't settled, since its levels aren't, so these numbers are only for information. The atoms then move, by 2.2 amu^½ Å in mass-weighted distance, and give 0.78 eV to phonons, so the emission peaks at 2.15 eV. Of that relaxation, 0.26 eV is the correction for the cell's size, mostly for the ions' polarisation beyond it. The motion and its forces are only those within the cell. By the forces that set off that motion, the phonons' mean energy is 93 meV, and so the Huang–Rhys factor is 8.4. That makes the band 0.64 eV wide at half its height in the cold, and 0.65 eV at 300 K. The two states' parabolas cross 1.5 eV up, which is the classical barrier to capture without light. Any error in HSE06's gap passes into these energies.", "At a charge of +2 at least one starting structure didn't settle, or rearranged the whole cell, and is left out. Where Fe has a partly filled d or f shell, its levels are less sure, since its starting structures and spins come from semilocal functionals, and a hybrid too can misplace such a shell.", "No functional gave this defect settled charges or levels, so there are none to compare.", "Across a series of dopants on C's site in this crystal, r²SCAN, HSE06 and DD-RSH-CAM only partly agree on the trend of the levels that all three give as values. Among 9 dopants, 21 pairs of those levels have the same charges and lie at least 5% of the gap apart in some functional, and all three put 16 of these pairs in the same order. That leaves out any level that one of them doesn't settle, on which they may agree less. On whether a dopant can turn positive, negative, both or neither anywhere in the gap, they agree for 4 of the 6 whose stable charges all three give."]}, "run_times": {"this_property": ["Our DFT code, r²SCAN single point (14 atoms, 75 k-points): 8 s on 4 vCPUs (AMD EPYC).", "Our DFT code, HSE06 single point with band energies (14 atoms, 36 k-points, bands at 5 k-points): 26 s on 16 vCPUs (AMD EPYC).", "Our DFT code, r²SCAN single point with band energies (14 atoms, 144 k-points, bands at 4 k-points): 12 s on 4 vCPUs (AMD EPYC).", "Our DFT code, r²SCAN DFPT Γ-point phonons, permittivity and Born charges with their ground state (14 atoms, 75 k-points, further k-points of its own for the field's response): 12 s on 16 vCPUs (AMD EPYC).", "pydefect, finite-size charge corrections, 61 runs: 1 to 4 s each on 4 vCPUs, summing to 2.3 min.", "Its runs, timed or not, include those on the perfect crystal, and the semilocal search for the defect's structures."]}}